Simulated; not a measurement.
{"material": "A monolayer of Ga₂Se₂Te (Se–Ga–Se–Ga–Te from the bottom), of α-In₂Se₃'s type", "series": ["Monolayers of α-In₂Se₃'s type, with Se–X–Se–X–Te from the bottom: the element X changes", "Monolayers of α-In₂Se₃'s type, with Se–Ga–Se–Ga–X from the bottom: the element X changes", "Monolayers of α-In₂Se₃'s type, with X–Ga–Se–Ga–Te from the bottom: the element X changes", "Monolayers of α-In₂Se₃'s type, with Se–Ga–X–Ga–Te from the bottom: the element X changes"], "method": "Plane-wave PAW DFT in VASP, with static nuclei and a dipole correction, for a free-standing layer. It's relaxed in r²SCAN+rVV10 at 600 eV and 9×9 k-points, and everything is relaxed again in each of r²SCAN, PBEsol and LDA. In r²SCAN+rVV10, r²SCAN, PBEsol and LDA, in which some of its forms have small gaps, the energies of its path and forms are instead from single points on those structures, with 18×18 k-points. The search's forms have no such points. The polar form's lattice is relaxed. HSE06 gives single points on the r²SCAN+rVV10 structures, at 350 eV and 6×6 k-points. Levels are generalised Kohn–Sham ones, on the mesh and the lines of symmetry, or for HSE06 on its mesh and at the main method's edges and valleys. Spin–orbit coupling is left out unless it's named, and starts with spin were tried in r²SCAN+rVV10. The layer's type of structure is assumed, and it may never have been made in that form. The polar form is tested by shaking it and relaxing it again without symmetry, in one cell. A reversal is the same in every cell, on the polar form's lattice. Its path is a climbing-image elastic band without symmetry, by way of the lowest of several forms that lie midway between the polarities. Any other of those that lies under that band's top gets a band too, and the lowest top, to within 1%, is the barrier. It's tested for a lower way beside it, by its curvatures or, if it's a midway form, by a shake. HSE06's barrier is the summit of a curve through its energies and slopes at every point of r²SCAN+rVV10's path, and not its own saddle's. Real layers switch by nuclei and moving walls, so the barrier gives no coercive field or Curie temperature. Where a gap is closed, or so small that the smearing lets charge cross it, those k-points are too few. So unless a doubt says otherwise, the levels there, and any step and moved electrons, are from single points with 30×30 k-points and a smearing of 0.01 eV. Those points aren't used for the structures, energies or paths. The FFT grids are set by hand, so that compared runs share them, and VASP warns wherever one is under its accurate size.", "definitions": "The cell is hexagonal, with 5 atoms. In the polar form the planes are stacked as AbBcA from the bottom, so that the lower metal is fourfold and the upper one sixfold, and reversal swaps those. The polar shift is the middle anion's height over the metals' mean. A metal counts as sixfold if its second distance to that anion is under 1.38 times its first, unless both metals' are over 1.3 times and they have slid over 0.3 of the lattice constant from the stacking AbCaB. The potential's step is the electrostatic potential in the vacuum above less that below, and so is positive where the dipole points up. An electron's vacuum level is that much higher below than above. The polarisation is the dipole per area, which is ε₀ times the step. The barrier is the top of the path over the polar form, with that form's lattice held.", "known_errors": ["Against measurements, r²SCAN+rVV10's mean absolute error, as a share of their mean, is 0.4% for lattice constants (16 values; 8% in changes between like cases, with 15 of 16 the right way; mark met); 21% for polar displacements in the types of NbOI₂ and CuInP₂S₆ (8 values, mostly too low; 33% in changes between like cases, with 5 of 5 the right way; mark missed); 5% for the metals' pairing in NbOI₂'s type (3 values, mostly too high; 16% in changes between like cases, with 3 of 3 the right way; mark met); and it's right on whether one cell is polar, antipolar or centred for 17 of 17 compounds (mark met). The marks are our own, and were set beforehand. Nearly all those measurements are of bulk crystals, and some at room temperature. They don't include the lattices of SnS, SnSe, GeS or GeSe, on which the methods differ far more.", "Polarisations and barriers weren't checked against measurements. In an early sample of these monolayers, r²SCAN+rVV10's barriers differ from the RPA's by 4.6% (4 cases, mostly above, and 8% at worst). A barrier depends steeply on the lattice. Repeats with other shakes and four times the search found no lower form, and moved the relaxed barriers by up to 0.2 meV a cell in SnS, GeSe and In₂Se₃, and 2.5 meV (0.9%) in CuInP₂S₆.", "In an early sample, Quantum ESPRESSO differs from VASP by 0.1% (2 cases, mostly below, and 0.8% at worst) in the polarisation, and 3.0% (2 cases, and 47% at worst) in the barrier. Each such percentage is the sum of the differences' sizes over the sum of the values'. A later case can differ by more than the sample's worst.", "Band edges and gaps weren't checked against measurements. These methods' gaps, HSE06's included, are usually under a free layer's quasiparticle gap."], "doubts": ["Some of these results are doubtful; see the notes after them."], "verdict": {"r²SCAN+rVV10": "The polar form is a local minimum.", "r²SCAN": "The polar form is a local minimum.", "PBEsol": "The polar form is a local minimum.", "LDA": "The polar form is a local minimum.", "methods_agree_on_whether_it_has_a_stable_polar_form": "yes", "lower_forms": "Another form, listed below or met on the path of reversal, lies under it by at least 90 meV a cell in r²SCAN+rVV10 and 67 meV a cell in r²SCAN."}, "form_relaxed_from_a_polar_start": {"r²SCAN+rVV10": {"lattice_A": [3.898], "thickness_A": 6.41, "polar_shift_A": 0.381}, "r²SCAN": {"lattice_A": [3.917], "thickness_A": 6.41, "polar_shift_A": 0.381}, "PBEsol": {"lattice_A": [3.887], "thickness_A": 6.42, "polar_shift_A": 0.407}, "LDA": {"lattice_A": [3.85], "thickness_A": 6.38, "polar_shift_A": 0.405}, "r²SCAN+rVV10_bonds_A": ["Ga: 1 Se at 2.33, 3 Se at 2.50", "Ga: 3 Te at 2.67, 3 Se at 2.74"], "polarisation_pC_per_m": {"r²SCAN+rVV10": -6.95, "r²SCAN": -6.64, "PBEsol": -6.5, "LDA": -6.5, "HSE06": -7.39}, "potential's_step_V": {"r²SCAN+rVV10": -0.785, "r²SCAN": -0.75, "PBEsol": -0.734, "LDA": -0.734, "HSE06": -0.835}, "gap_eV": {"r²SCAN+rVV10": 0.286, "r²SCAN": 0.307, "PBEsol": -0.008, "PBEsol with spin–orbit coupling": 0.014, "LDA": -0.008, "HSE06": 0.602}, "valence_and_conduction_edges_against_the_vacuum_above_eV": {"r²SCAN+rVV10": [-5.221, -4.936], "r²SCAN": [-5.264, -4.957], "PBEsol": [-4.939, -4.947], "PBEsol with spin–orbit coupling": [-4.81, -4.796], "LDA": [-5.057, -5.065], "HSE06": [-5.405, -4.804]}, "their_places": {"r²SCAN+rVV10": ["Γ", "Γ"], "PBEsol with spin–orbit coupling": ["0.10 of the way from Γ to K", "0.96 of the way from Γ to M"], "HSE06": ["Γ", "Γ"]}}, "reversed_form_on_the_same_lattice": {"energy_meV_per_cell": {"r²SCAN+rVV10": 23.3, "r²SCAN": 19.0, "PBEsol": 27.2, "LDA": 28.1, "HSE06": 30.5}, "potential's_step_V": {"r²SCAN+rVV10": 1.474, "r²SCAN": 1.458, "PBEsol": 1.358, "LDA": 1.392, "HSE06": 1.5}, "r²SCAN+rVV10_bonds_A": ["Ga: 3 Se at 2.55, 3 Se at 2.75", "Ga: 1 Se at 2.33, 3 Te at 2.61"], "gap_eV": {"r²SCAN+rVV10": 1.551, "r²SCAN": 1.577, "PBEsol": 1.198, "PBEsol with spin–orbit coupling": 0.915, "LDA": 1.141, "HSE06": 2.005}, "valence_and_conduction_edges_against_the_vacuum_above_eV": {"r²SCAN+rVV10": [-5.026, -3.474], "r²SCAN": [-5.044, -3.467], "PBEsol": [-4.795, -3.598], "PBEsol with spin–orbit coupling": [-4.545, -3.63], "LDA": [-4.916, -3.776], "HSE06": [-5.249, -3.243]}, "their_places": {"r²SCAN+rVV10": ["0.29 of the way from Γ to M", "0.92 of the way from Γ to M"], "PBEsol with spin–orbit coupling": ["Γ", "0.92 of the way from Γ to M"], "HSE06": ["0.29 of the way from Γ to M", "0.92 of the way from Γ to M"]}}, "other_forms'_energies_on_that_lattice_meV_per_cell": {"with sixfold metals and the middle anion centred (AbCaB)": {"r²SCAN+rVV10": 544.19, "r²SCAN": 614.72, "PBEsol": 370.89, "LDA": 329.64, "HSE06": 618.23}, "polar, but stacked as AbBaC": {"r²SCAN+rVV10": 12.29, "r²SCAN": 11.23, "PBEsol": 15.81, "LDA": 17.39}}, "other_forms'_energies_on_their_own_lattices_meV_per_cell": {"with sixfold metals and the middle anion centred (AbCaB)": {"r²SCAN+rVV10": 419.77, "r²SCAN": 492.54, "PBEsol": 216.52, "LDA": 177.47}, "with both metals fourfold": {"r²SCAN+rVV10": -37.28, "r²SCAN": -66.81}, "polar, but stacked as AbBaC": {"r²SCAN+rVV10": 12.15, "r²SCAN": 11.12, "PBEsol": 15.62, "LDA": 17.47}, "with the polarity reversed": {"r²SCAN+rVV10": 22.59, "r²SCAN": 18.28, "PBEsol": 26.38, "LDA": 27.12}}, "reversal_with_the_lattice_held": {"barrier_meV_per_cell": {"r²SCAN+rVV10": 43.05, "r²SCAN": 33.19, "PBEsol": 82.9, "LDA": 93.49, "HSE06": 39.42}, "barrier_back_from_the_reversed_form_meV_per_cell": {"r²SCAN+rVV10": 19.8, "r²SCAN": 14.23, "PBEsol": 55.69, "LDA": 65.36}, "deeper_well": "In r²SCAN+rVV10, r²SCAN and HSE06 this path passes through a deeper well, out of which the climb is greater than the barrier.", "methods_agree_that_the_top_is_above_the_polar_form": "yes", "route": {"r²SCAN+rVV10": "Relaxed along its whole length. On part of it both metals are fourfold.", "r²SCAN": "Relaxed along its whole length. On part of it both metals are fourfold.", "PBEsol": "Relaxed along its whole length. On part of it both metals are fourfold.", "LDA": "Relaxed along its whole length. On part of it both metals are fourfold."}, "r²SCAN+rVV10_path": {"distance_over_all_atoms_A": [0.0, 0.39, 0.73, 1.08, 1.44, 1.8, 2.21, 2.52, 2.83, 3.24, 3.64, 4.0, 4.35, 4.71], "energy_meV_per_cell": [0.0, 1.3, 0.4, -3.4, -11.8, -19.4, -17.3, -7.0, 12.0, 31.0, 43.0, 40.3, 29.4, 23.3], "HSE06_energy_meV_per_cell": [0.0, -2.3, -10.2, -19.9, -30.0, -37.0, -33.3, -21.8, -2.5, 17.5, 34.1, 39.4, 35.2, 30.5], "polar_shift_A": [0.38, 0.37, 0.33, 0.27, 0.19, 0.11, 0.04, -0.03, -0.1, -0.17, -0.25, -0.32, -0.36, -0.38], "potential's_step_V": [-0.79, -0.75, -0.61, -0.4, -0.19, 0.0, 0.19, 0.34, 0.55, 0.8, 1.04, 1.27, 1.43, 1.47], "bonds_at_the_top_A": ["Ga: 1 Se at 2.45, 1 Se at 2.51, 1 Se at 2.54, 1 Se at 2.55, 2 Se at 3.10", "Ga: 1 Se at 2.31, 2 Te at 2.61, 1 Te at 2.62"], "largest_force_left_at_the_top_eV_per_A": 0.012}}, "other_forms_in_larger_cells": {"search": "The learned potential PET-MAD relaxed 96 shaken starts in cells of 1×1, 2×1, 1×2, 3×1 and 2×2, on the polar form's lattice. r²SCAN+rVV10 then roughly relaxed its lowest other forms, which can lead back to one that is listed above.", "r²SCAN+rVV10": [{"cell": "2×2", "energy_over_the_polar_form_meV_per_cell": -90.0, "space_group_within_0.1_A": "Cm", "size_of_its_step_V": 0.65, "thickness_A": 8.62}, {"cell": "1×2", "energy_over_the_polar_form_meV_per_cell": -84.0, "space_group_within_0.1_A": "Pm", "size_of_its_step_V": 0.68, "thickness_A": 8.2}]}, "r²SCAN+rVV10_structure_relaxed_from_a_polar_start": {"cell_A": [[3.3757, -1.9489, 0.0], [3.3757, 1.9489, 0.0], [0.0, 0.0, 21.0]], "fractional_positions": {"Se": "0.0000 0.0000 0.3473; 0.3333 0.3333 0.5098", "Ga": "0.3333 0.3333 0.3988; 0.6667 0.6667 0.5844", "Te": "0.0000 0.0000 0.6526"}}, "notes_on_the_results": {"doubts": ["In PBEsol, PBEsol with spin–orbit coupling and LDA the gap of the relaxed form is under 0.15 eV, or closed (bands that overlap can show as a negative gap, or as a small positive one). So small a gap is rough, since the k-mesh and the smearing can move it by a few hundredths of an eV or more.", "In HSE06 the path's first images already run downhill, so the polar form's well is very shallow, if it has one.", "In r²SCAN+rVV10, r²SCAN, PBEsol and LDA the gap closes with no polar shift or at the top, so those energies depend more on the k-mesh."]}, "run_times": ["r²SCAN+rVV10 relaxation in VASP, 9 runs (5 atoms): 326 to 1,759 s each on 8 vCPUs (AMD EPYC, Intel Xeon).", "r²SCAN+rVV10 single point and bands in VASP, 2 runs (5 atoms): 181 to 203 s each on 16 vCPUs (AMD EPYC).", "r²SCAN+rVV10 relaxation in VASP, 16 runs (5 atoms): 470 to 2,005 s each on 16 vCPUs (AMD EPYC).", "r²SCAN+rVV10 elastic band in VASP, 2 runs (5 atoms): 2,005 to 2,990 s each on 32 vCPUs (AMD EPYC).", "r²SCAN+rVV10 single points in VASP, 10 runs (5 to 20 atoms): 101 to 396 s each on 16 vCPUs (AMD EPYC, Intel Xeon).", "r²SCAN+rVV10 single points in VASP, 20 runs (5 atoms): 137 to 306 s each on 32 vCPUs (AMD EPYC, Intel Xeon).", "r²SCAN relaxation in VASP, 8 runs (5 atoms): 167 to 602 s each on 8 vCPUs (AMD EPYC, Intel Xeon).", "r²SCAN single point and bands in VASP, 2 runs (5 atoms): 104 to 159 s each on 16 vCPUs (AMD EPYC).", "r²SCAN relaxation in VASP, 15 runs (5 atoms): 150 to 1,906 s each on 16 vCPUs (AMD EPYC, Intel Xeon).", "r²SCAN elastic band in VASP, 2 runs (5 atoms): 1,883 to 2,223 s each on 32 vCPUs (AMD EPYC).", "r²SCAN single points in VASP, 8 runs (5 atoms): 68 to 97 s each on 16 vCPUs (AMD EPYC, Intel Xeon).", "r²SCAN single points in VASP, 20 runs (5 atoms): 99 to 333 s each on 32 vCPUs (AMD EPYC, Intel Xeon).", "PBEsol relaxation in VASP, 20 runs (5 atoms): 76 to 1,882 s each on 8 vCPUs (AMD EPYC, Intel Xeon).", "PBEsol single point and bands in VASP, 2 runs (5 atoms): 94 to 114 s each on 8 vCPUs (AMD EPYC).", "PBEsol single point and bands with spin–orbit coupling in VASP, 2 runs (5 atoms): 197 s each on 16 vCPUs (AMD EPYC).", "PBEsol single point and bands in VASP (5 atoms): 53 s on 32 vCPUs (AMD EPYC).", "PBEsol single point and bands with spin–orbit coupling in VASP (5 atoms): 379 s on 32 vCPUs (AMD EPYC).", "PBEsol elastic band in VASP (5 atoms): 1,079 s on 32 vCPUs (Intel Xeon).", "PBEsol single points in VASP, 8 runs (5 atoms): 41 to 52 s each on 8 vCPUs (Intel Xeon).", "PBEsol single points in VASP, 18 runs (5 atoms): 58 to 117 s each on 32 vCPUs (AMD EPYC, Intel Xeon).", "PBEsol single points in VASP, 2 runs (5 atoms): 73 s each on 16 vCPUs (Intel Xeon).", "LDA relaxation in VASP, 18 runs (5 atoms): 49 to 1,690 s each on 8 vCPUs (AMD EPYC, Intel Xeon).", "LDA single point and bands in VASP, 2 runs (5 atoms): 99 to 110 s each on 8 vCPUs (AMD EPYC).", "LDA single point and bands in VASP (5 atoms): 43 s on 32 vCPUs (AMD EPYC).", "LDA elastic band in VASP (5 atoms): 1,484 s on 32 vCPUs (AMD EPYC).", "LDA single points in VASP, 8 runs (5 atoms): 33 to 54 s each on 8 vCPUs (Intel Xeon).", "LDA single points in VASP, 18 runs (5 atoms): 58 to 136 s each on 32 vCPUs (AMD EPYC, Intel Xeon).", "LDA single points in VASP, 2 runs (5 atoms): 73 to 274 s each on 16 vCPUs (AMD EPYC, Intel Xeon).", "HSE06 single point in VASP, 16 runs (5 atoms): 113 to 632 s each on 32 vCPUs (AMD EPYC, Intel Xeon).", "r²SCAN+rVV10 single points with spin in VASP (5 atoms): 594 s on 16 vCPUs (AMD EPYC).", "r²SCAN+rVV10 single points with spin in VASP (5 atoms): 424 s on 8 vCPUs (AMD EPYC).", "a search for other forms with the learned potential PET-MAD (20 atoms): 134 s on 16 vCPUs (AMD EPYC).", "r²SCAN+rVV10 relaxation in VASP, 2 runs (10 to 20 atoms): 950 to 3,410 s each on 32 vCPUs (AMD EPYC)."]}